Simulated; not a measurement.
{"formula": "Rb2PuCl5", "space_group": "Pnma", "property": "magnetic ground state among collinear orders", "method": {"name": "r²SCAN+rVV10", "program": "dft", "known_error": "On compounds of Ce, Yb and the actinides in our tests, it told rightly whether a magnet has a net moment or is an antiferromagnet in 29 of 41, and gave moments to 30 of 43 that have no magnetic order."}, "notes": ["The moments are spins alone, and a site's is that within a sphere whose radius is about 0.4 of its atom's shortest bond.", "The values with spin–orbit coupling rest on a further run, with no atom moved and the spins started along c. All the others leave it out. A small change in an actinide's spin doesn't show that the coupling matters little.", "A partly filled 5f shell has several states in r²SCAN, and a calculation can end in one that is up to 0.1 eV per atom above the lowest, with another gap and another ranking of the magnetic orders.", "The moments on plutonium are the spins alone, without the orbital moment, which opposes the spin and is usually as large or larger. The real moments on plutonium, and their order, may be quite different, or they may vanish. With five 5f electrons plutonium's real moment is about 1 μB at most, and with six it is zero, so a larger spin here doesn't mean a larger real moment.", "r²SCAN puts the filled 5f levels of plutonium too high and the empty ones too low, so the real gap may be much wider than r²SCAN's, as it was by 1.5 to 2 eV in our tests of three dioxides.", "With spin–orbit coupling a gap in r²SCAN+rVV10 is usually too narrow, so it needn't be nearer the real one than the gap without."], "caution": "Some of these results are doubtful; see the notes after them.", "structure": {"cell": {"a": 12.874, "b": 8.959, "c": 8.035}, "sites": [["Rb", "8d", 0.169, 0.0078, 0.0642], ["Pu", "4c", 0.0035, 0.25, 0.5656], ["Cl", "4c", 0.009, 0.25, 0.9133], ["Cl", "4c", 0.1831, 0.25, 0.3848], ["Cl", "4c", 0.2982, 0.25, 0.8478], ["Cl", "8d", 0.0715, 0.5405, 0.6686]], "relaxed_in": "r²SCAN+rVV10", "starting_structure": "a calculated one from the Materials Project"}, "values": {"magnetic_order": "ferromagnetic", "kind_of_order_is_decided_in_this_method": false, "net_moment_μB_per_formula_unit": 5.0, "magnetisation_T": 0.25, "site_moments_μB": {"Pu": 4.72}, "with_spin_orbit": {"sizes_of_spin_moments_μB": {"Pu": 4.56}, "net_spin_moment_μB_per_formula_unit": 4.86}, "without_it_on_the_same_k_points": {"sizes_of_spin_moments_μB": {"Pu": 4.72}, "net_spin_moment_μB_per_formula_unit": 5.0}, "list_of_orders": [{"order": "parallel spins", "energy_meV_per_magnetic_atom": 0}, {"order": "spins opposed in none of the Pu–Pu pairs at 4.60 Å and half at 7.09 Å", "energy_meV_per_magnetic_atom": 0.2}, {"order": "spins opposed in none of the Pu–Pu pairs at 4.60 Å and all at 7.09 Å", "energy_meV_per_magnetic_atom": 0.2}, {"order": "spins opposed in half of the Pu–Pu pairs at 4.60 Å and none at 7.09 Å", "energy_meV_per_magnetic_atom": 0.7}, {"order": "spins opposed in all of the Pu–Pu pairs at 4.60 Å and half at 7.09 Å", "energy_meV_per_magnetic_atom": 1.3}]}, "ground_state": {"method": "r²SCAN+rVV10", "program": "dft", "energy_above_hull_meV_per_atom": 0}, "notes_on_the_results": {"notes": ["By their coarse meshes of k-points, the list's energies can be several meV off.", "The magnetic order is undecided, since the lowest states are too close to rank with confidence. One of them has opposed spins and no net moment, and the values are for another.", "This is the lowest state found from nine collinear starts. The list's distances and energies, per Pu, are from rougher runs with fewer k-points, on the structure relaxed from parallel spins. In the rougher runs, an opposed order at +1.4 meV per Pu has a gap in r²SCAN+rVV10 that is 0.09 eV wider than parallel spins'. The list leaves out further states, from +0.8 up.", "The ground state's band edges weren't searched for again with spin–orbit coupling, so its gap with that may be too wide."]}}